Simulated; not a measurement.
{"formula": "BiGeTe3", "space_group": "P-31m", "property": "surface energy and band edges", "of": {"face": "(1 1 -2 6)", "termination": "Te (out of BiGeTe3), with Ge0.5Te1.5 (out of BiGeTe3) at 1.15 Å, BiGe0.5Te1.5 (out of BiGeTe3) at 2.30 Å, BiGeTe2 (out of BiGeTe3) at 3.44 Å and BiGeTe3 at 4.59 Å beneath it as cut"}, "method": {"name": "r²SCAN+rVV10 on a slab", "program": "dft", "known_error": "In our r²SCAN tests on ten faces, ionisation energies were 0.8 eV too low on average and up to 1.7 (MgO and ZnO), and seven faces' affinities 0.4 eV off on average and up to 1.2; the surface energy is untested."}, "notes": ["Layers, chains or molecules can stay where the learned potential left them, with forces under the limit, so the outer atoms' moves are unsure.", "The cut isn't flat, but goes round some atoms.", "The cut breaks 2.7 Bi–Te (3.17 Å) bonds per nm², for the two new faces together.", "The slab is bare and stoichiometric. A learned potential (PET-OMat) chose its cut and starting positions, from which r²SCAN+rVV10 relaxed it, with its middle held. A reconstruction may have been missed.", "The remaining notes are on the crystal's structure and ground state.", "Without spin–orbit coupling, the gap in r²SCAN+rVV10 of a compound of Pb, Bi or Po can be far wider than the real one, as it is in PbTe and Bi₂Te₃.", "With spin–orbit coupling a gap in r²SCAN+rVV10 is usually too narrow, so it needn't be nearer the real one than the gap without."], "caution": "Some of these results are doubtful; see the notes after them.", "structure": {"cell": {"a": 7.359, "c": 7.258}, "sites": [["Bi", "2c", "1/3", "2/3", 0], ["Ge", "2e", 0, 0, 0.1661], ["Te", "6k", 0.3349, 0, 0.277]], "relaxed_in": "r²SCAN+rVV10", "starting_structure": "a calculated one, made by putting other elements into a structure from the Materials Project or the Crystallography Open Database and relaxing it with the learned potential PET-OMat", "slab": {"atoms": 140, "thickness_A": 16.1, "surface_cell": {"a": 12.75, "b": 23.24, "gamma": 90.0}}}, "values": {"surface_energy_J_per_m2": 0.29, "ionisation_energy_eV": 4.96, "electron_affinity_eV": 4.48, "gap_at_face_eV": 0.49, "tensile_surface_stress_averaged_over_directions_N_per_m": 0.1, "outer_atoms_move_out_from_slab_middle_A": {"Te": -0.06}}, "ground_state": {"method": "r²SCAN+rVV10", "program": "dft", "energy_above_hull_meV_per_atom": 0, "magnetic_order": "none"}, "notes_on_the_results": {"notes": ["HSE06 wasn't run on this slab, and so gives no band edges, but it gives the crystal a gap of 0.75 eV.", "The values leave out spin–orbit coupling, which takes the crystal's gap from 0.49 to 0.00 eV, and can move both band edges. If it inverts the bands, the real face may have states that cross the gap.", "Another cut of this face gives 0.29 J/m²."]}, "run_times": {"this_property": ["The learned potential PET-OMat, first guess at the structure, which DFT may not use (10 atoms): 9 s on 4 vCPUs (AMD EPYC).", "The learned potential PET-OMat, screening and relaxations of candidate slabs, 3 runs (at most 128 atoms): from 74 s (1 face) to 4.8 min (14 faces) on 16 vCPUs, summing to 7.7 min.", "r²SCAN+rVV10 relaxation in a fixed cell, 10 runs (cell with vacuum): from 12 s (30 atoms, 9 k-points, 2 steps) to 5.9 min (140 atoms, 2 k-points, 9 steps) on 16 vCPUs (AMD EPYC), summing to 26 min.", "r²SCAN+rVV10 single point, 4 runs: from 12 s (10 atoms, 80 k-points) to 24 s (10 atoms, 180 k-points) on 4 vCPUs (AMD EPYC), summing to 72 s.", "r²SCAN+rVV10 single point, 12 runs: from 9 s (30 atoms, 16 k-points, cell with vacuum) to 5.1 min (140 atoms, 6 k-points, cell with vacuum) on 16 vCPUs (AMD EPYC), summing to 18 min.", "r²SCAN+rVV10 single point with band energies, 5 runs (cell with vacuum): from 15 s (30 atoms, 16 k-points, bands at 7 k-points) to 8.9 min (140 atoms, 6 k-points, bands at 9 k-points) on 16 vCPUs (AMD EPYC), summing to 21 min.", "r²SCAN+rVV10 single point with band energies (10 atoms, 4×4×4 k-mesh, bands at 1 k-point): 10 s on 4 vCPUs (AMD EPYC).", "HSE06 single point with band energies (10 atoms, 4×4×4 k-mesh, bands at 1 k-point): 37 s on 16 vCPUs (AMD EPYC).", "HSE06 single point (20 atoms, 9 k-points, cell with vacuum): 3.2 min on 16 vCPUs (AMD EPYC).", "HSE06 single point, 2 runs (40 atoms, 6 k-points, cell with vacuum): 1.9 to 2.4 h each on 32 vCPUs (AMD EPYC).", "Together these used 158 vCPU-hours.", "These runs were for 5 cuts of its faces together."]}}